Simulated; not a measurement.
{"formula": "PuAl2Si2", "space_group": "Imma", "property": "relaxed structure and formation energy", "method": {"name": "r²SCAN", "program": "dft", "known_error": "On compounds of Pa to Cm in our tests, with or without rVV10, it missed over 50 measured formation enthalpies by 0.07 to 0.08 eV per atom and 147 volumes by 2.2% on average."}, "notes": ["A learned potential took the relaxation's first steps, and DFT finished it. No distortion of lower symmetry was looked for, except any that an order of spins or orbitals brings, so the crystal may be unstable against one.", "The values with spin–orbit coupling rest on a further run, with no atom moved and the spins started along c. All the others leave it out. With Pa to Cm we haven't tested the coupling's effect on the formation energy against measurement, and it can differ much between functionals and between programs.", "The hull is built from a list of measured and predicted phases of these elements, in the same method. Most of those were relaxed by a learned potential and then loosely by DFT, which in a few left the potential's cell as it was.", "In our tests the cohesive energies of Th to Cm missed by up to 1 eV per atom.", "The density takes Pu's mass number as 244.", "The states at the Fermi level are averaged over about 0.1 eV.", "A label such as Al1 counts that element's sites, in the structure's order.", "Our list of phases has no other structure of this formula, so none was compared.", "A partly filled 5f shell has several states in r²SCAN, and a calculation can end in one that is up to 0.1 eV per atom above the lowest, with another gap and another ranking of the magnetic orders. In our tests, r²SCAN's volumes for metals with moments on plutonium ran from 6% too small to 10% too large.", "The moments on plutonium are the spins alone, without the orbital moment, which opposes the spin and is usually as large or larger. The real moments on plutonium, and their order, may be quite different, and in many such metals they vanish. With five 5f electrons plutonium's real moment is about 1 μB at most, and with six it is zero, so a larger spin here doesn't mean a larger real moment.", "Plutonium has no stable isotope, so this crystal is radioactive.", "DFT can miss strong correlation in the 5f bands of plutonium, so the real states at the Fermi level may be quite different.", "r²SCAN can give a metal moments that are too large, or that the real one lacks, and can choose the wrong order."], "caution": "Some of these results are doubtful; see the notes after them.", "values": {"formation_energy_eV_per_atom": -0.373, "energy_above_hull_meV_per_atom": 0, "cohesive_energy_eV_per_atom": 4.33, "band_gap_eV": 0.0, "states_at_fermi_level_per_eV_per_atom": 0.37, "unenhanced_sommerfeld_coefficient_mJ_per_K2_per_mol_of_atoms": 0.87, "density_g_per_cm3": 6.95, "volume_Å3_per_atom": 16.93, "magnetic_order": "antiferromagnetic", "kind_of_order_is_decided_in_this_method": true, "net_moment_μB_per_formula_unit": 0.0, "formation_energy_with_spin_orbit_eV_per_atom": -0.372, "band_gap_with_spin_orbit_eV": 0.0, "states_at_fermi_level_with_spin_orbit_per_eV_per_atom": 0.55, "dimensions_of_bonding": 3, "is_polar": false, "nearest_neighbours_Å": {"Si–Si": 2.42, "Al–Si": 2.65, "Pu–Si": 2.93}, "neighbours": {"Pu": "6 Si (4 at 2.93 and 2 at 2.97 Å) and 7 Al (3 at 3.04 and 4 at 3.09 Å)", "Al1": "2 Si at 2.65 Å, 6 Al (4 at 2.92 and 2 at 3.02 Å) and 4 Pu at 3.09 Å", "Al2": "6 Si (4 at 2.74 and 2 at 2.95 Å), 4 Al at 2.92 Å and 3 Pu at 3.04 Å", "Si": "3 Si (1 at 2.42 and 2 at 2.53 Å), 4 Al (1 at 2.65, 2 at 2.74 and 1 at 2.95 Å) and 3 Pu (2 at 2.93 and 1 at 2.97 Å)"}, "shortest_distances_of_other_pairs_Å": {"Pu–Pu": 3.91}, "lowest_mixture_of_other_formulas": [{"formula": "PuSi2", "space_group": "P6/mmm", "share_of_atoms": 0.6, "formation_energy_eV_per_atom": -0.61, "structure_is_from": "the Materials Project"}, {"formula": "Al", "share_of_atoms": 0.4}], "energy_above_that_mixture_meV_per_atom": -7}, "structure": {"cell": {"a": 4.198, "b": 6.036, "c": 13.36}, "sites": [["Pu", "4e", 0, 0.25, 0.3734], ["Al", "4a", 0, 0, 0], ["Al", "4e", 0, 0.25, 0.6012], ["Si", "8h", 0, 0.0494, 0.8026]], "relaxed_in": "r²SCAN", "before_relaxation": {"source": "a guess, made by putting other elements into another crystal's structure, and relaxing or resizing it with learned potentials", "space_group": "Imma", "cell": {"a": 4.176, "b": 6.03, "c": 13.485}, "sites": [["Pu", "4e", 0, 0.25, 0.3712], ["Al", "4a", 0, 0, 0], ["Al", "4e", 0, 0.25, 0.5991], ["Si", "8h", 0, 0.0503, 0.8036]]}}, "notes_on_the_results": {"notes": ["The formation energy is relative to distorted δ-Pu (not its usual form, antiferromagnetic in r²SCAN, unlike the real metal), fcc Al and diamond Si.", "The relaxed crystal is itself among the listed phases, one built by analogy with a form of PuGa₂Al₂.", "Spin–orbit coupling's change in the states at the Fermi level is so large that it may come from a sharp peak in the density of states, and is then unreliable."]}, "run_times": {"relaxation_and_ground_state": ["The learned potential PET-OMat, first guess at the structure, which DFT may not use (10 atoms): 8 s on 4 vCPUs (Intel Xeon).", "r²SCAN single point (10 atoms, 48 k-points, spin-polarised): 18 s on 4 vCPUs (Intel Xeon).", "r²SCAN single point, 14 runs (spin-polarised): from 8 s (10 atoms, 320 k-points, light settings) to 47 s (10 atoms, 432 k-points, light settings) on 16 vCPUs, summing to 7.5 min.", "r²SCAN relaxation, 3 runs (spin-polarised): from 63 s (10 atoms, 240 k-points, 6 steps) to 3.1 min (20 atoms, 120 k-points, 6 steps) on 16 vCPUs, summing to 6.0 min.", "r²SCAN single point with band energies (10 atoms, 540 k-points, bands at 233 k-points, spin-polarised): 1.9 min on 16 vCPUs (Intel Xeon).", "r²SCAN single point with density of states (10 atoms, 135 k-points, 1,080-point k-mesh for the density of states, spin-polarised): 18 s on 16 vCPUs (AMD EPYC).", "r²SCAN+SOC single point with density of states (10 atoms, 135 k-points, 1,080-point k-mesh for the density of states): 3.7 min on 16 vCPUs (Intel Xeon).", "Together these used 5.2 vCPU-hours."]}}